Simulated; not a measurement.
{"formula": "Cs2CdBr2Cl2", "space_group": "I4/mmm", "property": "relaxed structure and formation energy", "method": {"name": "r²SCAN+rVV10", "program": "our DFT code"}, "notes": ["A learned potential took the relaxation's first steps, and DFT finished it. No distortion of lower symmetry was looked for, except any that an order of spins or orbitals brings, so the crystal may be unstable against one.", "The hull is built from a list of measured and predicted phases of these elements, in the same method. Most of those were relaxed by a learned potential and then loosely by DFT, which in a few left the potential's cell as it was.", "The formation energy is relative to bcc Cs, hcp Cd, solid Br₂ and Cl₂ molecules.", "Our list of phases has no other structure of this formula, so none was compared.", "The gap of a halide in r²SCAN+rVV10 is typically 25 to 35% too narrow, by our tests."], "values": {"formation_energy_eV_per_atom": -1.85, "energy_above_hull_meV_per_atom": 0, "cohesive_energy_eV_per_atom": 3.06, "band_gap_eV": 3.42, "gap_is_direct": false, "least_direct_gap_eV": 3.61, "density_g_per_cm3": 4.15, "volume_Å3_per_atom": 34.8, "magnetic_order": "none", "dimensions_of_bonding": 3, "is_polar": false, "nearest_neighbours_Å": {"Cd–Cl": 2.64, "Cd–Br": 2.73, "Cs–Cl": 3.56}, "neighbours": {"Cs": "4 Cl at 3.56 Å and 5 Br (1 at 3.59 and 4 at 3.76 Å)", "Cd": "4 Cl at 2.64 Å and 2 Br at 2.73 Å [CdCl₄Br₂ octahedron]", "Br": "1 Cd at 2.73 Å and 5 Cs (1 at 3.59 and 4 at 3.76 Å)", "Cl": "2 Cd at 2.64 Å (180° apart) and 4 Cs at 3.56 Å"}, "lowest_mixture_of_other_formulas": [{"formula": "Cs3Cd2Cl7", "space_group": "I4/mmm", "share_of_atoms": 0.49, "formation_energy_eV_per_atom": -1.95, "structure_is_from": "Alexandria"}, {"formula": "CsCdBr3", "space_group": "P6_3/mmc", "share_of_atoms": 0.306, "formation_energy_eV_per_atom": -1.498, "structure_is_from": "the Materials Project"}, {"formula": "CsBr", "space_group": "Pm-3m", "share_of_atoms": 0.204, "formation_energy_eV_per_atom": -2.06, "structure_is_from": "the Materials Project"}], "energy_above_that_mixture_meV_per_atom": -16}, "structure": {"cell": {"a": 5.288, "c": 17.422}, "sites": [["Cs", "4e", 0, 0, 0.3632], ["Cd", "2a", 0, 0, 0], ["Br", "4e", 0, 0, 0.1569], ["Cl", "4c", 0, 0.5, 0]], "relaxed_in": "r²SCAN+rVV10", "before_relaxation": {"source": "a calculated one, made by putting other elements into a structure from the Materials Project or the Crystallography Open Database and relaxing it with the learned potential PET-OMat", "space_group": "I4/mmm", "cell": {"a": 5.453, "c": 17.83}, "sites": [["Cs", "4e", 0, 0, 0.3646], ["Cd", "2a", 0, 0, 0], ["Br", "4e", 0, 0, 0.1541], ["Cl", "4c", 0, 0.5, 0]]}}, "repeats": [{"of": "relaxation and ground state", "report": ["VASP relaxed Cs₂CdBr₂Cl₂ again in r²SCAN+rVV10, from our DFT code's structure but with its own starting spins, with VASP's own PAW files and energies of the elements. Our DFT code's values are in brackets.", "It has space group I4/mmm, with a = 5.290 Å (5.288 Å), c = 17.434 Å (17.422 Å), and no atom shifted by more than 0.002 Å within the cell.", "Formation energy: −1.845 eV per atom (−1.850).", "Volume: 34.85 Å³ per atom (34.80).", "Gap: 3.40 eV (3.42)."], "run_times": {"this_calculation": ["The learned potential PET-OMat, finite-difference Hessian to precondition DFT's relaxation (7 atoms): 7 s on 4 vCPUs (AMD EPYC)."]}}], "notes_on_the_results": {"notes": ["Through its 2 Br and 4 Cl, Cd shares corners with 4 Cd (Cd–Cl–Cd 180°). That count leaves out Cs.", "The relaxed crystal is itself among the listed phases, one from Alexandria.", "No moments survive from a start with parallel spins.", "The band gap is indirect, from the zone-boundary point k = (0.5, 0.5, 0) to Γ. The least direct gap lies at Γ. Here k is in the reciprocal axes of the conventional cell."], "on_the_method": {"known_error": "On compounds with a large volume per atom in our tests, it missed measured formation enthalpies by 0.06 eV per atom and volumes by 1.7% on average. Its competing phases and elements may have used any of our builds. Put on one zero, their energies agreed within 0.13 meV per atom in nine of ten, but about one magnetic run in fifty ended in another state."}}, "run_times": {"relaxation_and_ground_state": ["The learned potential PET-MAD, first guess at the structure, which DFT may not use (7 atoms): 10 s on 4 vCPUs (AMD EPYC).", "Our DFT code, r²SCAN+rVV10 single point, 2 runs (7 atoms): 7 s (36 k-points, spin-polarised) and 9 s (147 k-points) on 4 vCPUs (AMD EPYC).", "Our DFT code, r²SCAN+rVV10 relaxation (7 atoms, 36 k-points, 6 steps): 9 s on 4 vCPUs (AMD EPYC).", "Our DFT code, r²SCAN+rVV10 single point with band energies, 2 runs (7 atoms, 36 k-points): 7 s (bands at 27 k-points) and 11 s (bands at 50 k-points) on 4 vCPUs (AMD EPYC).", "Together these used 3.5 vCPU-minutes."]}}